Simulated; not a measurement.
{"formula": "FeCo7", "space_group": "P4/mmm", "property": "plasma frequency and Fermi velocity", "method": {"name": "r²SCAN", "program": "The DFT code and BoltzTraP2 26.3.1", "known_error": "In our tests on 28 metals, its plasma frequencies missed the measured ones by 13% in the median and were mostly too high, most of all in the magnets Fe and FeSn, at 1.7 and 2.6 times the measured."}, "notes": ["BoltzTraP2 interpolated the bands from 1372 irreducible k-points. The sums over the Fermi surface are at 300 K, without spin–orbit coupling. The plasma frequency is Drude's, unscreened. All electrons are taken to have one mean free path λ, which isn't calculated. Correlations that make electrons heavier are left out.", "These are the figures of the magnetic order that is given, and can change much with that order.", "The remaining notes are on the crystal's structure and ground state.", "r²SCAN puts the magnetic metals Cr, Fe and Co too low in energy beside many of their compounds, so one that has been made can seem unstable, most of all where that element is among its competing phases.", "r²SCAN can give a metal moments that are too large, or that the real one lacks, and can choose the wrong order."], "values": {"plasma_frequency_eV": 7.31, "rms_fermi_velocity_1e5_m_per_s": 5.71, "resistivity_times_mean_free_path_1e-16_ohm_m2": 6.63, "spin_polarisation_of_current_percent": 49}, "structure": {"cell": {"a": 3.517, "c": 7.081}, "sites": [["Fe", "1a", 0, 0, 0], ["Co", "1b", 0, 0, 0.5], ["Co", "1c", 0.5, 0.5, 0], ["Co", "1d", 0.5, 0.5, 0.5], ["Co", "4i", 0, 0.5, 0.2549]], "relaxed_in": "r²SCAN", "starting_structure": "a calculated one from the Alexandria database"}, "ground_state": {"method": "r²SCAN", "program": "dft", "energy_above_hull_meV_per_atom": 48, "magnetic_order": "ferromagnetic"}, "notes_on_the_results": {"notes": ["The resistivity times λ is 6.55 × 10⁻¹⁶ Ω m² in the ab plane and 6.81 along c, with a harmonic mean of 6.63.", "The mean plasma frequency is 6.31 eV for the majority spin and 3.70 eV for the minority spin, which add in squares. In these sums the two spins have 0.13 and 0.56 states per eV and atom, with root-mean-square velocities of 11.4 and 3.20 × 10⁵ m/s. With one relaxation time, the current's spin polarisation is 49%, in favour of the majority spin."]}, "run_times": {"this_property": ["r²SCAN single point with band energies, 11 runs (8 atoms, 980 k-points, spin-polarised): from 10 s (bands at 224 k-points) to 28 s (bands at 343 k-points) on 16 vCPUs, summing to 3.2 min.", "BoltzTraP2, band interpolation and Boltzmann transport, 4 runs (8 atoms, 23 bands): from 56 s (224 irreducible k-points) to 83 s (1,372 irreducible k-points) on 4 vCPUs (AMD EPYC), summing to 4.8 min.", "Together these used 70 vCPU-minutes."]}}